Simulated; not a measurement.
{"formula": "UTe4Cl6", "space_group": "C2/m", "property": "orbital make-up of the electronic states", "method": {"name": "r²SCAN+rVV10, with Löwdin's projections of the states", "program": "our DFT code", "known_error": "In our tests on 61 crystals, our DFT code and VASP agreed within 0.05 eV on a centre and 1 point on a share nine times in ten, but another choice of orbitals often changes a share by 10 to 60% of itself, and typically moves a centre by 0.1 eV, or by 0.3 for an early metal's d and 0.7 for a metal's p."}, "notes": ["Our DFT code projects the states on free atoms' orbitals, made orthogonal by Löwdin's method, and our own script averages over energy, so counts and shares are approximate.", "A shell's centre is the mean energy of the middle 80% of its filled states, over all its element's atoms, and its marks are the means around their 10% and 90% points. Its count includes its share of the bonds, so a formally empty shell has one too.", "Energies are from the Fermi level, and states are counted down to −12 eV, or −17 for U 6d, Te 5s, Te 5p and Cl 3p. A shell may have gaps between its marks, so its centre is a mean and needn't be a level. Weight in a distant band can pull a mark far out, and the centre too.", "In reality the 5f states of U are much changed by spin–orbit coupling and by correlation, which are left out, so their figures are only a rough guide.", "Densities of states are of both spins, and are converged to about 5%, except beside narrow peaks and in dips. Those at the Fermi level are averaged over about 0.1 eV, so beside a steep edge they take in its tail.", "The rest of the states lies in shells that aren't named, such as most elements' outer s, or in no orbital, as between the atoms. Most metals' empty p shells aren't projected on, so their neighbours' counts and shares take in part of that weight.", "The d shell of U is wide enough to take in part of the neighbours' states, so its weight in the filled states and at the Fermi level can be too high.", "These states are calculated without spin–orbit coupling, which would split Te 5p.", "The remaining notes are on the crystal's structure and ground state.", "A partly filled 5f shell has several states in r²SCAN, and a calculation can end in one that is up to 0.1 eV per atom above the lowest, with another gap and another ranking of the magnetic orders.", "The ground state's moments on uranium are the spins alone, without the orbital moments that spin–orbit coupling brings. The real moments on uranium, and their order, may be quite different, or they may vanish.", "r²SCAN+rVV10 can give a metal moments that are too large, or that the real one lacks, and can choose the wrong order."], "caution": "The crystal's structure or ground state is in some doubt; see the notes after the results.", "structure": {"cell": {"a": 11.678, "b": 10.104, "c": 6.751, "beta": 110.83}, "sites": [["U", "2a", 0, 0, 0], ["Te", "4h", 0, 0.3102, 0.5], ["Te", "4i", 0.4125, 0, 0.6907], ["Cl", "4i", 0.1237, 0, 0.7519], ["Cl", "8j", 0.1474, 0.1845, 0.2273]], "relaxed_in": "r²SCAN+rVV10", "starting_structure": "a calculated one from the Alexandria database"}, "values": {"filled_shells": {"U 6d": {"electrons_per_atom": 2.2, "centre_eV": null, "lower_mark_eV": null, "upper_mark_eV": -3.0}, "U 5f": {"electrons_per_atom": 2.8, "centre_eV": -1.14, "lower_mark_eV": -3.2, "upper_mark_eV": 0.0}, "Te 5s": {"electrons_per_atom": 1.9, "centre_eV": -11.48, "lower_mark_eV": -14.1, "upper_mark_eV": -6.8}, "Te 5p": {"electrons_per_atom": 3.7, "centre_eV": -3.23, "lower_mark_eV": null, "upper_mark_eV": -1.3}, "Cl 3p": {"electrons_per_atom": 5.4, "centre_eV": -3.21, "lower_mark_eV": -4.4, "upper_mark_eV": -2.3}}, "states_at_the_fermi_level_per_eV_per_atom": 0.48, "mean_states_per_eV_per_atom_in_ranges_from_the_fermi_level": {"−1.5 to 0 eV": 0.31, "−0.3 to 0 eV": 0.5, "0 to 0.3 eV": 0.29, "0 to 1.5 eV": 0.36}, "shares_at_the_fermi_level_percent": {"U 5f": 64, "Te 5p": 28, "Cl 3p": 7, "the rest": 1}, "states_at_the_fermi_level_per_eV_per_atom_of_its_element": {"U 6d": 0.004, "U 5f": 3.33, "Te 5s": 0.002, "Te 5p": 0.37, "Cl 3p": 0.06}}, "ground_state": {"method": "r²SCAN+rVV10", "program": "our DFT code", "energy_above_hull_meV_per_atom": 31, "magnetic_order": "ferromagnetic", "kind_of_order_is_decided_in_this_method": false}, "notes_on_the_results": {"notes": ["Part of U 6d lies far down, among the s bands, which pull its lower mark down to −15.6 eV, and can pull its centre too, which comes out at −6.23 eV, so neither is given as a value.", "Part of Te 5p lies far down, among the s bands, which pull its lower mark down to −7.2 eV, so that isn't given as a value.", "Within 1.5 eV of the Fermi level the density of states, per eV and atom and averaged over about 0.1 eV, is highest (0.93) at the upper end of that range. Unaveraged, it is under 0.002, as in a gap or a very light band, from about −0.97 to −0.32 eV.", "The remaining notes are on the crystal's structure and ground state.", "The magnetic order is undecided, since the lowest states are too close to rank with confidence.", "A distortion to a lower symmetry strains the crystal by up to 1.0% and shifts atoms by up to 0.02 Å, which is averaged out in the structure that is given.", "r²SCAN puts the filled 5f levels of uranium too high and the empty ones too low, which can close a gap, and then makes its magnetic order unreliable. Such salts are usually insulators, so the real crystal may well have a gap.", "Spin–orbit coupling takes the ground state's density of states at the Fermi level from 0.48 to 0.58 per eV per atom."]}, "run_times": {"this_property": ["Our DFT code, r²SCAN+rVV10 single point with density of states (22 atoms, 80 k-points, 432-point k-mesh for the density of states, spin-polarised): 12 min on 32 vCPUs (Intel Xeon)."]}}